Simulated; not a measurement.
{"formula": "Cr3Rh4Ir", "space_group": "I4/mmm", "property": "magnetic moments under pressure", "method": {"name": "r²SCAN, from cells of slightly less and more volume with the shape and atoms relaxed, at 0 K", "program": "dft", "known_error": "In our tests of r²SCAN on three strongly magnetic metals, the net moment's fall with pressure was within 12% of the measured one in two of them, but three times too small in YFe₂, and in 29 crystals whose d ln m/d ln V was 1 or more, another meta-GGA found no magnetic order in half, and typically differed by a factor of two in the rest."}, "notes": ["r²SCAN can give V, Cr or Mn moments that are too large, or that the real metal lacks, and may then make it far too soft. In one test, on ten metals in which a third or more of the atoms were of those elements and had at least 1 μB, three bulk moduli were 24 to 43% below the measured ones, and the rest within 18%.", "The values leave out spin–orbit coupling.", "The remaining notes are on the crystal's structure and ground state.", "r²SCAN puts the magnetic metals Cr, Fe and Co too low in energy beside many of their compounds, so one that has been made can seem unstable, most of all where that element is among its competing phases.", "r²SCAN can give a metal moments that are too large, or that the real one lacks, and can choose the wrong order.", "r²SCAN's large moments on Cr made several metals' volumes over 5% too large in our tests."], "structure": {"cell": {"a": 3.796, "c": 15.105}, "sites": [["Cr", "2a", 0, 0, 0], ["Cr", "4e", 0, 0, 0.2479], ["Rh", "8g", 0, 0.5, 0.125], ["Ir", "2b", 0, 0, 0.5]], "relaxed_in": "r²SCAN", "starting_structure": "a calculated one from the Alexandria database"}, "values": {"log_moment_slope_with_log_volume": 1.49, "hydrostatic_bulk_modulus_GPa": 215}, "ground_state": {"method": "r²SCAN", "program": "dft", "energy_above_hull_meV_per_atom": 7, "magnetic_order": "antiferromagnetic"}, "notes_on_the_results": {"notes": ["With 2% less and more volume (steps of 0.02 in ln V), and the shape and atoms relaxed, in the same magnetic order, the pressure changes by +4.51 and −4.07 GPa, which is a bulk modulus of 215 GPa. Each 1% of volume changes a by 0.34% and c by 0.32%.", "The integral of the spin density's size, which is 1.33 μB per atom, changes by −3.03% when squeezed and by +2.93% when stretched, so d ln m/d ln V is 1.49."]}, "run_times": {"this_property": ["r²SCAN relaxation in a fixed cell, 7 runs (16 atoms, 392 k-points, spin-polarised): from 18 s (1 step) to 50 s (3 steps) on 16 vCPUs, summing to 3.8 min."]}}